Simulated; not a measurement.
{"formula": "HgCd3Te4", "space_group": "P-4m2", "property": "large polarons", "method": {"name": "r²SCAN+rVV10, by Fröhlich's model and Feynman's solution of it, from the band masses, the Born charges and the vibrations at Γ, with the response to a field in r²SCAN", "program": "dft", "known_error": "In our tests on six simple semiconductors and halides, the electrons' coupling lay within 20% of the value that follows from measurements in five (listed by Devreese, arXiv:cond-mat/0004497) and was half of it in CuCl (whose measured phonon we took from memory), and holes, edges of d or f bands and compounds of Pb, Bi or Po weren't tested."}, "notes": ["Spin–orbit coupling is left out. Where the edge is made of the p, d or f levels of Hg or Te, it can change a mass severalfold, and the other values change with the mass.", "Masses are in electron masses, at the polar phonons' energy from each band edge, and α is the Fröhlich coupling. The model leaves out short-range forces, which can trap a carrier whatever its α.", "The remaining notes are on the crystal's structure and ground state.", "The ground state's two gaps alone don't show whether spin–orbit coupling has inverted the bands.", "Without spin–orbit coupling, a narrow gap in r²SCAN+rVV10 of a compound of Sb, Te, Hg or Tl can be too wide as well as too narrow.", "With spin–orbit coupling a gap in r²SCAN+rVV10 is usually too narrow, unless the bands are inverted, so it needn't be nearer the real one than the gap without."], "caution": "Some of these results are doubtful; see the notes after them.", "values": {"electron_frohlich_coupling": null, "electron_polaron_binding_meV": null, "electron_polaron_mass_m_e": null, "hole_frohlich_coupling": null, "hole_polaron_binding_meV": null, "hole_polaron_mass_m_e": null, "mean_longitudinal_polar_phonon_meV": null}, "structure": {"cell": {"a": 4.612, "c": 13.029}, "sites": [["Hg", "1a", 0, 0, 0], ["Cd", "1d", 0, 0, 0.5], ["Cd", "2f", 0.5, 0.5, 0.2501], ["Te", "2g", 0, 0.5, 0.1256], ["Te", "2g", 0, 0.5, 0.625]], "relaxed_in": "r²SCAN+rVV10", "starting_structure": "a calculated one from the Alexandria database"}, "ground_state": {"method": "r²SCAN+rVV10", "program": "dft", "energy_above_hull_meV_per_atom": 3, "magnetic_order": "none"}, "notes_on_the_results": {"notes": ["A polar vibration is so soft that the coupling depends on small errors in the forces. The lowest polar one lies at 21 cm⁻¹, and its kinetic energy is 54% Hg, 28% Te and 18% Cd.", "ε∞ is 8.77 and ε₀ is 13.1, and 1/ε∞ − 1/ε₀, as a mean over directions, is 0.0375. The longitudinal polar modes that screen most lie between 3 and 20 meV. One mean stands for them only roughly. Of all this, only ε∞ counts as a value.", "Electrons, at Γ: the conductivity mass is 0.061, and α uses ⟨√m⟩² = 0.061. Summed over the polar modes, α is 0.29, and with a mean phonon of 15 meV the length √(ħ/2mω) is 64.0 Å. The polaron is bound by 4.4 meV, and its mass is 0.064. None of these numbers for the electrons counts as a value, since they rest on that soft vibration.", "Holes, at Γ: the conductivity mass is 0.43, and α uses ⟨√m⟩² = 0.43, over 3 bands. Summed over the polar modes, α is 0.77, and with a mean phonon of 15 meV the length √(ħ/2mω) is 24.2 Å. The polaron is bound by 11.8 meV, and its mass is 0.51. With the band's anisotropy, the coupling is taken to add to the polaron's mass as α = 0.94 would in a round band. By direction and band, the masses run from about 0.060 to 1.7 or more, so one mass stands for them only roughly. None of these numbers for the holes counts as a value, since they rest on that soft vibration.", "With so narrow a calculated gap, ε∞ and a light band's mass can be far off, and the polarons' values with them."]}, "run_times": {"this_property": ["r²SCAN+rVV10 finite-difference Γ-point phonons with their ground state (8 atoms, 128 k-points): 3.7 min on 16 vCPUs (AMD EPYC).", "r²SCAN DFPT permittivity and Born charges with their ground state, 2 runs (8 atoms): 6.6 min (128 k-points, 400-point k-mesh for the field's response in a reduced basis) and 12 min (588 k-points, 5,760-point k-mesh for the field's response in a reduced basis) on 16 vCPUs (AMD EPYC).", "r²SCAN+rVV10 single point with band energies (8 atoms, 100 k-points, bands at 49 k-points): 36 s on 4 vCPUs (AMD EPYC).", "Together these used 6.1 vCPU-hours."]}}